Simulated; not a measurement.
{"formula": "Ge", "crystal": "Ge", "space_group": "Fd-3m", "property": "how much a point defect lowers the lattice thermal conductivity", "of": {"defect": "S on Ge's site", "site": "8a (0.125, 0.125, 0.125)", "charge": 1, "unpaired_electrons": 1, "guest's_distance_from_that_site_in_r²SCAN_Å": 0.0, "masses_amu": {"S": 32.1, "Ge": 72.6}, "1e20_per_cm3_as_percent_of_the_atoms": 0.23}, "series": ["Defects on Ge's site in Ge, at a charge of +1, as scatterers of heat", "S on Ge's site in Ge, at each charge, as a scatterer of heat", "S on Ge's site in different crystals, at a charge of +1, as a scatterer of heat"], "method": {"programs": "VASP 6.6.1 for the forces, phono3py 4.13 for three-phonon scattering and the Boltzmann equation, FourPhonon 1.3 for four-phonon scattering, and our own scripts for the sum over the three lowest branches, isotope scattering (by Tamura's formula), relaxations, force constants and T-matrix", "steps": ["The defect's spin and starting structure were taken from a separate search of ours in VASP, among several structures.", "It was relaxed in r²SCAN in supercells of 64 and 216 sites, and from r²SCAN's structure in HSE06 and in PBEsol in 64, each at that method's own lattice constants, in a uniform background charge, with its spin held. Since one k-point can distort a defect in the small supercell, r²SCAN relaxed it there with 4 symmetric ones, and the force that one alone then leaves was taken out of the other two methods' relaxations. Its distances and stretching constants are given for the large supercell in r²SCAN, and for the small one in the other two. ", "In each of those, force constants were calculated for the guest and its first neighbours, and for any far-moved or spin-bearing atoms and their neighbours, by moves of ±0.02 Å, with symmetry used for equivalent atoms. In r²SCAN's small supercell that was done for the nearest 17 atoms, out to about the second neighbours, and every method takes the outer ones' part from there. HSE06 and PBEsol take the change from the small supercell to the large one from r²SCAN. Further out, to about 11 Å, the change in the force constants comes from the defect's strain and the pure crystal's third-order constants.", "Each phonon's rate of scattering is the T-matrix's, which holds to all orders for one defect in an endless crystal (after Mingo and others, 2010). It's averaged over the defect's orientations, multiplied by the concentration, and added to the phonon's other rates. A rate that is given for a frequency is a weighted mean over the phonons within about 12% of it, each scaled to it as the fourth power (or within about 20% and as the square, for the pure crystal's). So near a sharp resonance it can be far from the rate at that very frequency. Mass and bonds interfere, so their separate parts don't add up to the whole. A resonance here is a frequency at which one scattering channel's phase shift rises through an odd multiple of π/2, where that channel scatters as strongly as it can. It may be sharp or very broad, and is counted only if the shift goes on by at least 0.1π before it falls back. The shifts are found with the crystal's spectrum smoothed over about 0.2% of its highest frequency, so a resonance that needs a sharper feature of that spectrum, such as a flat band's edge, isn't counted. In 200 tests on coarser grids of frequencies and wavevectors, 96% gave the same result within 3%. In the others the lowest resonance moved by up to 60%, or was found on only one grid.", "The pure crystal was relaxed in each method, at 0 K and with no thermal expansion. HSE06's was relaxed in r²SCAN with the hybrid's change in the forces and stress added, as found in a supercell of 64 atoms.", "Its harmonic force constants come from moving each atom by ±0.02 Å, in r²SCAN in a supercell of 216 atoms. HSE06's and PBEsol's are those, plus the method's own difference from r²SCAN in 64 atoms. Each supercell has one k-point, away from Γ, and a cutoff of 420 eV. The host's Ge has its d shell in the PAW core.", "Its third- and fourth-order constants were fitted to the forces in small, randomly shaken supercells, in r²SCAN and in PBEsol. HSE06 has no fit of its own. It takes r²SCAN's, with the third order multiplied by 1.01, the ratio of the two methods' cubic forces in one shaken supercell.", "The conductivity is the lattice's alone, with three-phonon, four-phonon and natural isotope scattering, and is a mean over directions unless one is named. Relaxation times were summed over a mesh of 29,791 wavevectors, except in the three lowest branches, which our own script summed over 6,000 distinct ones that crowd towards Γ. There the three- and four-phonon rates are interpolated, with the three-phonon ones near Γ calculated on meshes two and four times as fine. For longer waves than were calculated, both are taken to fall as the square of the frequency. What the full solution of the Boltzmann equation adds to the relaxation times' result was taken from a mesh of 9,261 wavevectors, and the tunnelling between branches was added."], "known_error": "This method missed our pass mark against measurements at 300 K. For 11 impurities that give few free carriers, r²SCAN's added thermal resistivity is typically off by a factor of 1.6, either way, where the mark was 1.5. The worst three are off by 2.5 to 3, and the conductivity itself typically by 22%. Of 21 pairs of their samples that differ clearly, 15 are in the right order. A twelfth impurity gave no result. It's much worse for dopants that give free carriers. For five in Si, 3C-SiC and GaN, the measured added resistivity is typically four times r²SCAN's, and can be far more, probably because the carriers' own scattering is left out. So these values aren't those of a crystal with that many free carriers. The change in the force constants is cut off beyond the nearest atoms, in every method alike. Against r²SCAN's own forces for a frozen sound wave, on ten dopants, that put the bonds' part of the scattering off by about 10% in the middle of the acoustic band, and by a typical factor of 1.5 (2.7 at worst) at the lowest frequencies tested, either way. Against published calculations of 12 defects, r²SCAN's added resistivity is within 40% for nine. For three shallow dopants it's about two to four times smaller than theirs, which we haven't explained."}, "results": {"r²SCAN": {"mean_conductivity_at_300_K_without_free_carriers_W_per_m_K": {"pure": 57.9, "1e17 per cm³": 57.8, "1e18 per cm³": 57.1, "1e19 per cm³": 51.5, "1e20 per cm³": 31.9, "1e21 per cm³": 10.6}, "defects_per_cm3_that_lower_it_by": {"a tenth": 8.7e+18, "half": 1.3e+20}, "with_1e20_defects_per_cm3": {"fall_at_300_K_percent": 45, "added_thermal_resistivity_at_300_K_m_K_per_kW": 14, "conductivity_at_300_K_with_part_of_the_scattering_W_per_m_K": {"the change of mass alone": 52.9, "the change of the bonds alone": 31.0}, "other_conductivities_W_per_m_K": {"at 200 K": {"pure": 90.7, "with_defects": 42.3}, "at 400 K": {"pure": 42.4, "with_defects": 25.8}, "at 600 K": {"pure": 27.0, "with_defects": 18.6}, "with boundaries that limit free paths to 20 nm, at 300 K": {"pure": 8.64, "with_defects": 6.9}, "with boundaries that limit free paths to 100 nm, at 300 K": {"pure": 19.9, "with_defects": 12.8}, "with boundaries that limit free paths to 1000 nm, at 300 K": {"pure": 37.5, "with_defects": 20.0}}, "below_which_half_of_the_heat_is_carried_by_relaxation_times_at_300_K": {"frequency_THz": {"pure": 1.7}, "free_path_nm": {"pure": 270}}, "mean_scattering_rates_of_phonons_at_300_K_per_ns": {"0.5 THz": {"by_their_mass_alone": 0.0033, "in_the_pure_crystal": 0.72}, "1 THz": {"by_their_mass_alone": 0.056, "in_the_pure_crystal": 3.2}, "1.5 THz": {"by_their_mass_alone": 0.34, "in_the_pure_crystal": 8.7}, "3 THz": {"by_their_mass_alone": 13, "in_the_pure_crystal": 58}, "4 THz": {"by_their_mass_alone": 12, "in_the_pure_crystal": 55}}}, "lowest_resonance": "none up to 5.1 THz, below which over 90% of the pure crystal's heat is carried", "the_guest's_neighbours": [{"to": "4 Ge", "distance_Å": 2.54, "stretching_constant_eV_per_Å2": 0.9}], "Ge's_neighbours_in_the_pure_crystal": [{"to": "4 Ge", "distance_Å": 2.46, "stretching_constant_eV_per_Å2": 6.8}], "principal_stiffnesses_against_moving_that_atom_alone_eV_per_Å2": {"S": [3.9, 3.9, 3.9], "Ge in the pure crystal": [11.7, 11.7, 11.7]}}, "HSE06": {"mean_conductivity_at_300_K_without_free_carriers_W_per_m_K": {"pure": 63.6, "1e17 per cm³": 63.5, "1e18 per cm³": 62.6, "1e19 per cm³": 56.1, "1e20 per cm³": 34.2, "1e21 per cm³": 11.1}, "defects_per_cm3_that_lower_it_by": {"a tenth": 8e+18, "half": 1.2e+20}, "with_1e20_defects_per_cm3": {"fall_at_300_K_percent": 46, "added_thermal_resistivity_at_300_K_m_K_per_kW": 14, "conductivity_at_300_K_with_part_of_the_scattering_W_per_m_K": {"the change of mass alone": 58.1, "the change of the bonds alone": 33.2}, "other_conductivities_W_per_m_K": {"at 200 K": {"pure": 99.6, "with_defects": 45.2}, "at 400 K": {"pure": 46.5, "with_defects": 27.7}, "at 600 K": {"pure": 29.7, "with_defects": 20.1}, "with boundaries that limit free paths to 20 nm, at 300 K": {"pure": 8.86, "with_defects": 7.05}, "with boundaries that limit free paths to 100 nm, at 300 K": {"pure": 20.7, "with_defects": 13.2}, "with boundaries that limit free paths to 1000 nm, at 300 K": {"pure": 39.8, "with_defects": 20.7}}, "below_which_half_of_the_heat_is_carried_by_relaxation_times_at_300_K": {"frequency_THz": {"pure": 1.7}, "free_path_nm": {"pure": 320}}, "mean_scattering_rates_of_phonons_at_300_K_per_ns": {"0.5 THz": {"by_their_mass_alone": 0.0032, "in_the_pure_crystal": 0.64}, "1 THz": {"by_their_mass_alone": 0.054, "in_the_pure_crystal": 2.8}, "1.5 THz": {"by_their_mass_alone": 0.32, "in_the_pure_crystal": 8.0}, "2 THz": {"by_their_mass_alone": 2.1}, "3 THz": {"by_their_mass_alone": 13, "in_the_pure_crystal": 58}, "4 THz": {"by_their_mass_alone": 16, "in_the_pure_crystal": 53}}}, "lowest_resonance": "none up to 5.1 THz, below which over 90% of the pure crystal's heat is carried", "the_guest's_neighbours": [{"to": "4 Ge", "distance_Å": 2.52, "stretching_constant_eV_per_Å2": 1.2}], "Ge's_neighbours_in_the_pure_crystal": [{"to": "4 Ge", "distance_Å": 2.46, "stretching_constant_eV_per_Å2": 7.2}], "principal_stiffnesses_against_moving_that_atom_alone_eV_per_Å2": {"S": [4.3, 4.3, 4.3], "Ge in the pure crystal": [12.1, 12.1, 12.1]}}, "PBEsol": {"mean_conductivity_at_300_K_without_free_carriers_W_per_m_K": {"pure": 48.4, "1e17 per cm³": 48.4, "1e18 per cm³": 48.0, "1e19 per cm³": 44.9, "1e20 per cm³": 31.0, "1e21 per cm³": 11.9}, "defects_per_cm3_that_lower_it_by": {"a tenth": 1.5e+19, "half": 2.1e+20}, "with_1e20_defects_per_cm3": {"fall_at_300_K_percent": 36, "added_thermal_resistivity_at_300_K_m_K_per_kW": 12, "conductivity_at_300_K_with_part_of_the_scattering_W_per_m_K": {"the change of mass alone": 45.0, "the change of the bonds alone": 31.1}, "other_conductivities_W_per_m_K": {"at 200 K": {"pure": 77.1, "with_defects": 42.9}, "at 400 K": {"pure": 35.0, "with_defects": 24.4}, "at 600 K": {"pure": 21.8, "with_defects": 16.8}, "with boundaries that limit free paths to 20 nm, at 300 K": {"pure": 7.3, "with_defects": 6.13}, "with boundaries that limit free paths to 100 nm, at 300 K": {"pure": 16.0, "with_defects": 11.4}, "with boundaries that limit free paths to 1000 nm, at 300 K": {"pure": 30.3, "with_defects": 18.8}}, "below_which_half_of_the_heat_is_carried_by_relaxation_times_at_300_K": {"frequency_THz": {"pure": 1.4}, "free_path_nm": {"pure": 370}}, "mean_scattering_rates_of_phonons_at_300_K_per_ns": {"0.5 THz": {"by_their_mass_alone": 0.0043, "in_the_pure_crystal": 0.77}, "1 THz": {"by_their_mass_alone": 0.074, "in_the_pure_crystal": 3.5}, "1.5 THz": {"by_their_mass_alone": 0.54, "in_the_pure_crystal": 12}, "2 THz": {"by_their_mass_alone": 3.6, "in_the_pure_crystal": 34}, "3 THz": {"by_their_mass_alone": 15}, "4 THz": {"by_their_mass_alone": 3.3, "in_the_pure_crystal": 99}}}, "lowest_resonance": "none up to 4.4 THz, below which over 90% of the pure crystal's heat is carried", "the_guest's_neighbours": [{"to": "4 Ge", "distance_Å": 2.53, "stretching_constant_eV_per_Å2": 1.5}], "Ge's_neighbours_in_the_pure_crystal": [{"to": "4 Ge", "distance_Å": 2.47, "stretching_constant_eV_per_Å2": 6.6}], "principal_stiffnesses_against_moving_that_atom_alone_eV_per_Å2": {"S": [4.4, 4.4, 4.4], "Ge in the pure crystal": [10.9, 10.9, 10.9]}}}, "structure": {"host": {"cell_in_Å": {"r²SCAN": {"a": 5.68}, "HSE06": {"a": 5.675}, "PBEsol": {"a": 5.701}}, "sites_in_r²SCAN": [["Ge", "8a", 0.125, 0.125, 0.125]], "origin_choice": 2, "starting_structure": "a measured one from the Crystallography Open Database"}, "the_guest's_place_in_r²SCAN_as_fractions_of_the_cell": [0.125, 0.125, 0.125], "nearby_atoms_in_r²SCAN_in_Å_from_the_guest_with_x_along_a_and_y_in_the_plane_of_a_and_b": [["S", 0.0, 0.0, 0.0], ["Ge", 1.47, -1.47, 1.47], ["Ge", 1.47, 1.47, -1.47], ["Ge", -1.47, 1.47, 1.47], ["Ge", -1.47, -1.47, -1.47], ["Ge", 0.03, 2.85, 2.85], ["Ge", 0.03, -2.85, -2.85], ["Ge", -2.85, -2.85, 0.03], ["Ge", -2.85, -0.03, 2.85], ["Ge", 2.85, 2.85, 0.03], ["Ge", 2.85, -0.03, -2.85], ["Ge", -0.03, 2.85, -2.85], ["Ge", -2.85, 0.03, -2.85], ["Ge", -2.85, 2.85, -0.03], ["Ge", -0.03, -2.85, 2.85], ["Ge", 2.85, -2.85, -0.03], ["Ge", 2.85, 0.03, 2.85]]}, "notes": {"on all the methods": ["These values are for this defect alone, spread at random, with no clusters or precipitates. The higher concentrations may be far more than the crystal can dissolve.", "A charged defect comes with free carriers or with other defects that balance its charge, and their own scattering is left out, as is any heat that carriers conduct. For a shallow dopant, the free carriers can scatter more than the dopant does.", "Scattering by the defect's spin, or by its hopping between equivalent distortions, is left out.", "Spin–orbit coupling is left out.", "In r²SCAN, the added resistivity at 1e20 per cm³ changes by 2% without the finest mesh of wavevectors, by relaxation times, and by 2.7% if the second neighbours' own force constants come from the strain alone.", "In the small supercell, one k-point leaves a force of up to 0.23 eV/Å in r²SCAN on the structure that was relaxed with several. So the defect feels its periodic images strongly there, and the other methods' differences from r²SCAN are less sure.", "The pure crystal's band gap closes, or nearly so, at Γ in PBEsol. The supercells' k-points avoid Γ, and have a gap.", "The pure crystal's own force constants and scattering rates were calculated once beforehand, in 178 core-hours, which the runs below leave out.", "VASP prints its BRMIX warning once in a charged cell's first, rough run, since that starts from neutral atoms' density. That one is harmless."], "on r²SCAN": ["Its highest filled level lies only 0.37 eV below the lowest empty one of that spin. The force constants are sensitive to that gap, and phonons may also scatter by exciting the electrons, which is left out.", "Left free, it lost some of the symmetry of r²SCAN's structure in the small supercell, but gained only 9 meV by that. The single k-point lacks that symmetry too and is the likely cause, so it was relaxed again with the symmetry held, and that is the structure used."], "on HSE06": ["Force constants that should be equal differ from their mean by up to 0.52 eV/Å², or 4.3% of a host atom's stiffness, so they are rough.", "Left free, it lost some of the symmetry of r²SCAN's structure in the small supercell, but gained under 1 meV by that. The single k-point lacks that symmetry too and is the likely cause, so it was relaxed again with the symmetry held, and that is the structure used."], "on PBEsol": ["Force constants that should be equal differ from their mean by up to 0.44 eV/Å², or 4% of a host atom's stiffness, so they are rough.", "Its highest filled level lies only 0.35 eV below the lowest empty one of that spin. The force constants are sensitive to that gap, and phonons may also scatter by exciting the electrons, which is left out.", "Left free, it lost some of the symmetry of r²SCAN's structure in the small supercell, but gained only 3 meV by that. The single k-point lacks that symmetry too and is the likely cause, so it was relaxed again with the symmetry held, and that is the structure used."]}, "run_times": ["r²SCAN relaxation in VASP, 4 runs (64 to 216 atoms): 660 to 2,071 s each on 32 vCPUs (AMD EPYC).", "r²SCAN relaxation in VASP (64 atoms): 181 s on 16 vCPUs (Intel Xeon).", "r²SCAN force constants in VASP, 4 runs (64 atoms): 1,186 to 2,194 s each on 16 vCPUs (AMD EPYC, Intel Xeon).", "the change in the force constants, and the supercell's stability, 14 runs: 1 to 2 s each on 4 vCPUs (AMD EPYC, Intel Xeon).", "r²SCAN force constants in VASP, 2 runs (216 atoms): 2,633 to 3,207 s each on 32 vCPUs (AMD EPYC).", "the change in the force constants, matched between the supercells, 3 runs: 2 s each on 4 vCPUs (Intel Xeon).", "the T-matrix, and the Boltzmann equation in phono3py, 3 runs: 358 to 484 s each on 16 vCPUs (AMD EPYC).", "the scattering's phase shifts, for any resonances, 3 runs: 113 to 137 s each on 16 vCPUs (AMD EPYC).", "HSE06 relaxation in VASP, 2 runs (64 atoms): 563 to 576 s each on 16 vCPUs (Intel Xeon).", "HSE06 single point, with the orbitals' phases, in VASP (64 atoms): 393 s on 16 vCPUs (AMD EPYC).", "HSE06 force constants in VASP, 5 runs (64 atoms): 1,402 to 1,702 s each on 16 vCPUs (AMD EPYC, Intel Xeon).", "PBEsol relaxation in VASP, 2 runs (64 atoms): 139 to 257 s each on 16 vCPUs (AMD EPYC, Intel Xeon).", "PBEsol force constants in VASP, 2 runs (64 atoms): 303 to 439 s each on 16 vCPUs (AMD EPYC, Intel Xeon)."]}